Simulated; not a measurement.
{"formula": "MgCr2O6", "space_group": "Amm2", "property": "magnetic ground state among collinear orders", "method": {"name": "r²SCAN+U (U = 1 eV on Cr)", "program": "dft", "known_error": "On oxides and halides with a U in our tests, it told rightly whether a magnet has a net moment or is an antiferromagnet in 158 of 184, missed measured ordered moments by 0.3 μB on average, and gave an order to 10 of 11 that really have none. Its competing phases and elements may have used one too. Put on one zero, their energies agreed within 0.13 meV per atom in nine of ten, but about one magnetic run in fifty ended in another state."}, "notes": ["The moments are spins alone, and a site's is that within a sphere whose radius is about 0.4 of its atom's shortest bond.", "A label such as Cr1 counts that element's sites, in the structure's order.", "In our tests on oxides, the gap in r²SCAN with a U missed measured ones by 0.5 eV on average, and was about as often too wide as too narrow."], "caution": "Some of these results are doubtful; see the notes after them.", "values": {"magnetic_order": "ferromagnetic", "kind_of_order_is_decided_in_this_method": false, "net_moment_μB_per_formula_unit": 2.0, "magnetisation_T": 0.18, "site_moments_μB": {"Cr1": 0.88, "Cr2": 0.82, "O1": -0.08, "O2": -0.14}, "list_of_orders": [{"order": "spins opposed in none of the Cr1–Cr2 pairs at 2.83 Å, half at 5.12 Å and all of the Cr1–Cr1 pairs at 5.40 Å", "energy_meV_per_magnetic_atom": -0.1}, {"order": "parallel spins", "energy_meV_per_magnetic_atom": 0}, {"order": "spins opposed in none of the Cr1–Cr2 pairs at 2.83 Å, all at 5.12 Å and none of the Cr1–Cr1 pairs at 5.40 Å", "energy_meV_per_magnetic_atom": 0.2}, {"order": "spins opposed in all of the Cr1–Cr2 pairs at 2.83 Å, half at 5.12 Å and all of the Cr1–Cr1 pairs at 5.40 Å", "energy_meV_per_magnetic_atom": 35}]}, "structure": {"cell": {"a": 5.06, "b": 5.399, "c": 9.589}, "sites": [["Mg", "2a", 0, 0, 0], ["Cr", "2a", 0, 0, 0.3749], ["Cr", "2b", 0.5, 0, 0.5066], ["O", "2a", 0, 0, 0.2071], ["O", "2b", 0.5, 0, 0.668], ["O", "8f", 0.2429, 0.2186, 0.4438]], "relaxed_in": "r²SCAN+U (U = 1 eV on Cr)", "starting_structure": "a calculated one from the Alexandria database"}, "ground_state": {"method": "r²SCAN+U", "program": "dft", "energy_above_hull_meV_per_atom": 84}, "notes_on_the_results": {"notes": ["By their coarse meshes of k-points, the list's energies can be several meV off.", "The magnetic order is undecided, since the lowest states are too close to rank with confidence. One of them has opposed spins and no net moment, and the values are for another.", "No state is clearly lower than this one, of those found from 11 collinear starts. The list's distances and energies, per Cr, are from rougher runs with fewer k-points, on the structure relaxed from parallel spins. With the full k-points, and relaxed only where that promised a gain, the best other state lies 0.1 meV per Cr lower. That is so slight that parallel spins are shown by convention. The gap depends on the order: in r²SCAN+U and on the same k-points, another state, with opposed spins and no net moment, has a gap that is 0.15 eV wider. The list leaves out further states, from +9.6 up.", "The electrons with a U may settle in several states, and this is the lowest that a search found in this cell."]}}